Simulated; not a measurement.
{"formula": "Ti3Pd2", "space_group": "P4/mmm", "property": "relaxed structure and formation energy", "method": {"name": "r²SCAN", "program": "dft", "known_error": "On alloys and other crystals with few anions or none in our tests, it missed measured formation enthalpies by 0.05 eV per atom and volumes by 1.5% on average. Its competing phases and elements may have used any of our builds. Put on one zero, their energies agreed within 0.13 meV per atom in nine of ten, but about one magnetic run in fifty ended in another state."}, "notes": ["A learned potential took the relaxation's first steps, and DFT finished it. No distortion of lower symmetry was looked for, except any that an order of spins or orbitals brings, so the crystal may be unstable against one.", "The hull is built from a list of measured and predicted phases of these elements, in the same method. Most of those were relaxed by a learned potential and then loosely by DFT, which in a few left the potential's cell as it was.", "In our tests the cohesive energies of 22 transition metals missed by 0.4 eV per atom on average, and a compound carries its elements' errors in proportion.", "The states at the Fermi level are averaged over about 0.1 eV.", "A label such as Ti1 counts that element's sites, in the structure's order.", "The formation energy is relative to ω-Ti (lower in r²SCAN than its usual form) and fcc Pd (ferromagnetic in r²SCAN, unlike the real metal; the moments lower that metal by about 10 meV per Pd atom).", "Our list of phases has no other structure of this formula, so none was compared.", "r²SCAN can give a metal moments that are too large, or that the real one lacks, and can choose the wrong order."], "caution": "Some of these results are doubtful; see the notes after them.", "values": {"formation_energy_eV_per_atom": -0.437, "energy_above_hull_meV_per_atom": 57, "cohesive_energy_eV_per_atom": 4.89, "band_gap_eV": 0.0, "states_at_fermi_level_per_eV_per_atom": 0.9, "unenhanced_sommerfeld_coefficient_mJ_per_K2_per_mol_of_atoms": 2.13, "density_g_per_cm3": 7.49, "volume_Å3_per_atom": 15.8, "magnetic_order": "ferrimagnetic", "kind_of_order_is_decided_in_this_method": false, "net_moment_μB_per_formula_unit": 0.51, "dimensions_of_bonding": 3, "is_polar": false, "nearest_neighbours_Å": {"Ti–Pd": 2.77, "Ti–Ti": 2.87}, "neighbours": {"Ti1": "8 Pd at 2.78 Å and 4 Ti at 2.87 Å [cuboctahedron]", "Ti2": "12 Ti at 2.87 Å [cuboctahedron]", "Ti3": "8 Pd at 2.78 Å and 4 Ti at 2.87 Å [cuboctahedron]", "Ti4": "4 Pd at 2.77 Å and 8 Ti at 2.87 Å [cuboctahedron]", "Pd1": "8 Ti at 2.78 Å and 4 Pd at 2.87 Å [cuboctahedron]", "Pd2": "8 Ti (4 at 2.77 and 4 at 2.78 Å) and 4 Pd at 2.87 Å [cuboctahedron]"}, "lowest_mixture_of_other_formulas": [{"formula": "Ti2Pd", "space_group": "I4/mmm", "share_of_atoms": 0.75, "formation_energy_eV_per_atom": -0.453, "structure_is_from": "the Materials Project"}, {"formula": "Ti2Pd3", "space_group": "Cmcm", "share_of_atoms": 0.25, "formation_energy_eV_per_atom": -0.616, "structure_is_from": "the Materials Project"}], "energy_above_that_mixture_meV_per_atom": 57}, "structure": {"cell": {"a": 2.866, "c": 19.228}, "sites": [["Ti", "1a", 0, 0, 0], ["Ti", "1d", 0.5, 0.5, 0.5], ["Ti", "2g", 0, 0, 0.1976], ["Ti", "2g", 0, 0, 0.3944], ["Pd", "2h", 0.5, 0.5, 0.0988], ["Pd", "2h", 0.5, 0.5, 0.2962]], "relaxed_in": "r²SCAN", "before_relaxation": {"source": "a calculated one from the Alexandria database", "space_group": "P4/mmm", "cell": {"a": 2.882, "c": 19.194}, "sites": [["Ti", "1a", 0, 0, 0], ["Ti", "1d", 0.5, 0.5, 0.5], ["Ti", "2g", 0, 0, 0.1982], ["Ti", "2g", 0, 0, 0.3954], ["Pd", "2h", 0.5, 0.5, 0.0988], ["Pd", "2h", 0.5, 0.5, 0.2966]]}}, "notes_on_the_results": {"notes": ["The magnetic order is undecided, since the lowest states are too close to rank with confidence."]}, "run_times": {"relaxation_and_ground_state": ["The learned potential PET-MAD, first guess at the structure, which DFT may not use (10 atoms): 12 s on 4 vCPUs (AMD EPYC).", "r²SCAN single point, 11 runs: from 11 s (10 atoms, 196 k-points, light settings) to 75 s (20 atoms, 288 k-points, spin-polarised) on 4 vCPUs, summing to 5.5 min.", "r²SCAN single point, 3 runs (spin-polarised): from 15 s (20 atoms, 144 k-points, light settings) to 26 s (10 atoms, 576 k-points) on 16 vCPUs (AMD EPYC), summing to 59 s.", "r²SCAN relaxation (10 atoms, 242 k-points, spin-polarised, 5 steps): 22 s on 16 vCPUs (Intel Xeon).", "r²SCAN relaxation, 2 runs (spin-polarised, 4 steps): 46 s (10 atoms, 576 k-points) and 1.9 min (20 atoms, 288 k-points) on 4 vCPUs.", "r²SCAN single point, 2 runs (20 atoms, spin-polarised, light settings): 27 s (121 k-points) and 53 s (98 k-points) on 16 vCPUs (AMD EPYC).", "r²SCAN single point, 5 runs (20 atoms, spin-polarised, light settings): from 1.7 min to 3.9 min (both of those: 98 k-points) on 4 vCPUs (Intel Xeon), summing to 13 min.", "r²SCAN single point with band energies (10 atoms, 576 k-points, bands at 155 k-points, spin-polarised): 53 s on 4 vCPUs (Intel Xeon 6975P-C).", "Together these used 2.2 vCPU-hours."]}}